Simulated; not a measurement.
{"formula": "Ce2NiSiI2", "space_group": "P3m1", "property": "magnetic ordering temperature, exchange couplings and magnons", "method": {"name": "r²SCAN+rVV10 fit to collinear orders' energies, with a classical Monte Carlo", "program": "The DFT code and UppASD 6.0.2", "known_error": "Our tests had too few crystals with such spins to give its error."}, "notes": ["These values belong to the calculated collinear order, which may well not be the real one, and another order would have others.", "The couplings are from the energies of collinear orders, with the relaxed crystal held. 15 runs were made, in cells of up to 24 atoms. The k-meshes have 36 to 144 points.", "The Curie–Weiss temperature is much rougher than an ordering temperature, and can have the wrong sign where couplings compete.", "With the same couplings, quantum spins S would have mean-field and Curie–Weiss temperatures (S + 1)/S times as large as these classical ones.", "An element's sites are numbered as they come in the structure.", "The remaining notes are on the crystal's structure and ground state.", "r²SCAN leaves the 4f electron of trivalent Ce at the Fermi level, which can make an insulator a metal. A partly filled 4f shell has several states in r²SCAN, and a calculation can end in one that is up to 0.1 eV per atom above the lowest.", "The ground state's two gaps alone don't show whether spin–orbit coupling has inverted the bands.", "Beside the open 4f shell of trivalent Ce, Eu or Yb, the gap in r²SCAN+rVV10 usually opens at the 4f levels, and was 4 to 8 times too narrow in our tests on five oxides.", "r²SCAN+rVV10 can choose the wrong magnetic order, or give one to a crystal that really has none."], "caution": "The crystal's structure or ground state is in some doubt; see the notes after the results.", "values": {"curie_temperature_K": null}, "structure": {"cell": {"a": 4.187, "c": 11.501}, "sites": [["Ce", "1a", 0, 0, 0], ["Ce", "1a", 0, 0, 0.3232], ["Ni", "1b", "1/3", "2/3", 0.1574], ["Si", "1c", "2/3", "1/3", 0.1656], ["I", "1b", "1/3", "2/3", 0.5116], ["I", "1c", "2/3", "1/3", 0.8083]], "relaxed_in": "r²SCAN+rVV10", "starting_structure": "a calculated one from the Open Quantum Materials Database"}, "ground_state": {"method": "r²SCAN+rVV10", "program": "dft", "energy_above_hull_meV_per_atom": 0, "magnetic_order": "ferromagnetic", "kind_of_order_is_decided_in_this_method": false}, "notes_on_the_results": {"notes": ["Because of the f moments of Ce, none of the figures below is given as a value.", "They are fitted to E = −Σ J e·e over pairs of unit vectors, so a positive J favours parallel spins. There are 7 couplings, out to 7.8 Å, which take in those of longer bonds. Of the couplings, 1 is too small to tell from none, and taken as none. The fit misses the energies by 0.08 meV per spin, where those energies span 5.3 meV per spin. So large a misfit could hide weak couplings that matter, so the results are rough. The spins are Ce1 1.0 and Ce2 1.0 μB, by the orders' net moments. Spin–orbit coupling is left out, and the functional describes the f moments of Ce badly, so what follows may be far from the truth.", "The chief couplings in meV, each with the first atom's number of such neighbours: Ce1–Ce2 +1.22 (1 at 3.72 Å), +0.64 (6 at 5.60 Å), +0.12 (1 at 7.78 Å); Ce1–Ce1 +0.54 (6 at 4.19 Å), −0.30 (6 at 7.25 Å); Ce2–Ce2 +0.88 (6 at 4.19 Å).", "All of one atom's couplings add up to: Ce1 +6.63, Ce2 +10.5 meV.", "In the model this order is stable against every small turn, so no spiral, canting or other order lies lower.", "In a classical Monte Carlo (UppASD) it orders at 22 K, against 34 K in mean field. The Curie–Weiss temperature is +33 K for these classical spins.", "Magnons, by UppASD's linear spin-wave theory without anisotropy: their band is 27 meV wide, and the stiffness D of ħω = Dq² is 33 meV Å², the geometric mean of three principal values that run from 15 to 47. That is an exchange stiffness A of 0.15 pJ/m.", "The remaining notes are on the crystal's structure and ground state.", "The magnetic order is undecided, since the lowest states are too close to rank with confidence."]}, "run_times": {"this_property": ["r²SCAN+rVV10 single point, 13 runs (spin-polarised): from 18 s (12 atoms, 98 k-points) to 2.1 min (24 atoms, 36 k-points) on 16 vCPUs, summing to 12 min.", "r²SCAN+rVV10 single point, 2 runs (6 atoms, 144 k-points, spin-polarised): 37 to 39 s each on 4 vCPUs (Intel Xeon).", "UppASD, classical Heisenberg Monte Carlo temperature scan with the model's ground state and spin waves (2 spins and 17 couplings per cell, supercells of some thousands of spins): 26 s on 16 vCPUs (AMD EPYC).", "Together these used 3.3 vCPU-hours."]}}